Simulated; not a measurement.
{"formula": "IrSbBr6", "space_group": "C2", "property": "relaxed structure and formation energy", "method": {"name": "r²SCAN+rVV10", "program": "dft", "known_error": "On layered crystals in our tests, it missed measured formation enthalpies by 0.08 eV per atom and volumes by 1.9% on average. Its competing phases and elements may have used any of our builds. Put on one zero, their energies agreed within 0.13 meV per atom in nine of ten, but about one magnetic run in fifty ended in another state."}, "notes": ["A learned potential took the relaxation's first steps, and DFT finished it. No distortion of lower symmetry was looked for, except any that an order of spins or orbitals brings, so the crystal may be unstable against one.", "The values with spin–orbit coupling rest on a further run, with no atom moved. All the others leave it out.", "The hull is built from a list of measured and predicted phases of these elements, in the same method. Most of those were relaxed by a learned potential and then loosely by DFT, which in a few left the potential's cell as it was.", "In our tests the cohesive energies of 22 transition metals missed by 0.4 eV per atom on average, and a compound carries its elements' errors in proportion.", "A label such as Br1 counts that element's sites, in the structure's order.", "Through its 6 Br, Ir shares edges with 3 Sb. Through its 6 Br, Sb shares edges with 3 Ir.", "The formation energy is relative to fcc Ir, rhombohedral Sb and solid Br₂.", "Our list of phases has no other structure of this formula, so none was compared.", "In our tests on compounds of Rh, Ir, Pd, Pt or Au with oxygen or a halogen, the gap in r²SCAN+rVV10 was typically 30 to 50% narrower than HSE06's, which may itself be too wide."], "structure": {"cell": {"a": 6.722, "b": 11.672, "c": 6.533, "beta": 109.68}, "sites": [["Ir", "2a", 0, 0, 0], ["Sb", "2a", 0, 0.3326, 0], ["Br", "4c", 0.225, 1.0021, 0.7638], ["Br", "4c", 0.2303, 0.1475, 0.2476], ["Br", "4c", 0.2256, 0.85, 0.2438]], "relaxed_in": "r²SCAN+rVV10", "before_relaxation": {"source": "a calculated one from the Open Quantum Materials Database", "space_group": "C2", "cell": {"a": 6.834, "b": 11.839, "c": 6.776, "beta": 110.03}, "sites": [["Ir", "2a", 0, 0, 0], ["Sb", "2a", 0, 0.3333, 0], ["Br", "4c", 0.2191, 0.9996, 0.7686], ["Br", "4c", 0.2266, 0.1481, 0.2378], ["Br", "4c", 0.2294, 0.8528, 0.2357]]}}, "values": {"formation_energy_eV_per_atom": -0.484, "energy_above_hull_meV_per_atom": 41, "cohesive_energy_eV_per_atom": 2.89, "band_gap_eV": 1.44, "gap_is_direct": false, "least_direct_gap_eV": 1.64, "density_g_per_cm3": 5.46, "volume_Å3_per_atom": 30.16, "magnetic_order": "none", "formation_energy_with_spin_orbit_eV_per_atom": -0.479, "band_gap_with_spin_orbit_eV": 1.38, "least_direct_gap_with_spin_orbit_eV": 1.46, "dimensions_of_bonding": 2, "is_polar": true, "nearest_neighbours_Å": {"Ir–Br": 2.5, "Sb–Br": 2.79}, "neighbours": {"Ir": "6 Br (2 at 2.50 and 4 at 2.51 Å) [IrBr₆ octahedron]", "Sb": "6 Br (2 at 2.79, 2 at 2.82 and 2 at 2.83 Å) [SbBr₆ octahedron, angles 80 to 95°]", "Br1": "1 Ir at 2.50 Å and 1 Sb at 2.79 Å (Ir–Br–Sb 94°)", "Br2": "1 Ir at 2.51 Å and 1 Sb at 2.83 Å (Ir–Br–Sb 93°)", "Br3": "1 Ir at 2.51 Å and 1 Sb at 2.82 Å (Ir–Br–Sb 94°)"}, "shortest_distances_of_other_pairs_Å": {"Ir–Sb": 3.88}, "lowest_mixture_of_other_formulas": [{"formula": "SbBr3", "space_group": "Pnma", "share_of_atoms": 0.5, "formation_energy_eV_per_atom": -0.663, "structure_is_from": "the Materials Project"}, {"formula": "IrBr3", "space_group": "Fddd", "share_of_atoms": 0.5, "formation_energy_eV_per_atom": -0.388, "structure_is_by_analogy": true}], "energy_above_that_mixture_meV_per_atom": 41}, "notes_on_the_results": {"notes": ["The strongest bonds, judged by their lengths, form layers, and the shortest contact between those is Br–Br at 3.74 Å.", "No moments survive from a start with parallel spins.", "The band gap is indirect, from the zone-boundary point k = (0, 0, 0.5) to the zone-boundary point k = (0, 1, 0.5). The least direct gap lies at a point near k = (0, 0.65, 0.49). Here k is in the reciprocal axes of the conventional cell."]}, "run_times": {"relaxation_and_ground_state": ["The learned potential PET-MAD, first guess at the structure, which DFT may not use (8 atoms): 10 s on 4 vCPUs (AMD EPYC).", "r²SCAN+rVV10 single point, 2 runs (8 atoms): 6 s (3×3×3 k-mesh) and 13 s (36 k-points, spin-polarised) on 4 vCPUs (Intel Xeon).", "r²SCAN+rVV10 relaxation (8 atoms, 36 k-points, 7 steps): 34 s on 4 vCPUs (Intel Xeon).", "r²SCAN+rVV10 relaxation (8 atoms, 180 k-points, 2 steps): 18 s on 16 vCPUs (Intel Xeon).", "r²SCAN+rVV10 single point with band energies (8 atoms, 36 k-points, bands at 99 k-points): 13 s on 16 vCPUs (Intel Xeon).", "r²SCAN+rVV10 single point with band energies (8 atoms, 36 k-points, bands at 56 k-points): 26 s on 4 vCPUs (Intel Xeon).", "r²SCAN+rVV10+SOC single point with band energies (8 atoms, 3×3×3 k-mesh, bands at 12 k-points): 9 s on 16 vCPUs (Intel Xeon).", "Together these used 17 vCPU-minutes."]}}